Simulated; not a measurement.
{"material": "amorphous Ta₀.₆Nb₀.₄O₁.₅₂N₀.₆₅ on GaN", "family": "amorphous insulators on GaN and silicon carbide", "design": {"channel": "GaN", "host": "Ta", "guest": "Nb", "share": 0.4, "nitrogen": 0.3}, "what": "one cell of amorphous Ta₀.₆Nb₀.₄O₁.₅₂N₀.₆₅", "formula": "Nb12Ta18N20O45", "method": "Quenched from the melt with the learned potential PET-MAD, which also gave the vibrations, and relaxed with its cell in r²SCAN (our DFT code). The gap with vibrations is from one snapshot, so its difference from the gap at rest is noisy. A gap is at Γ. It passes over one filled level for every 20 anions, and up to as many empty ones that are spread over fewer than ten atoms. The optical permittivity is from r²SCAN in VASP.", "check_against_measurements": {"summary": "Barriers for holes were compared with 18 photoemission values from three groups, mostly of simple oxides on GaN. A change of insulator within one group's values was 0.63 eV off, against 1.03 eV for predicting no change, but among the metal oxides alone it was hardly better than predicting no change. Barriers for electrons failed the same check (1.6 eV off, no better than no change), and oxynitrides, the interface's own dipole and the other properties are unchecked.", "properties": {"barrier for holes": {"bar": "missed, with an error in a change of 0.63 eV, where 0.5 was allowed and predicting no change gives 1.03", "least_change_taken_as_resolved": "0.65 eV"}}, "failed": {"barrier for electrons": "an error in a change of 1.63 eV, against a bar of 0.50 and 1.60 for predicting no change"}}, "known_limit": "Against 12 measured cases on GaN and SiC, ten of this method's conduction edges were within about 0.8 eV, as often high as low. MgO's was about 3 eV too low, and that of an oxide of Al and Ti 1.5 eV too high. So a change in the barrier for electrons between insulators was no better than predicting none.", "caveats": ["By our own rule, a cell is partly crystallised if its cations' strongest Bragg peak is over half a perfect crystal's. Glassy ones have 0.15 to 0.4 of it, and some lie between.", "The hybrid's gaps of these glasses can miss those of real films by about 2 eV either way. Silica's is 9.9 eV against a measured 8.9 (Afanas'ev and Stesmans, 2000), and MgO's barriers on GaN are 2.3 eV for holes and 0.1 for electrons, against a measured 1.2 and 2.8 (Supardan and colleagues, 2019)."], "quench_ps": 14.1, "partly_crystallised": false, "density_g_cm3": 6.554, "optical_permittivity_zz": 5.616, "gap_ev": {"r2scan": 2.569, "hse06": 3.337, "dielectric_dependent_pbe0": 3.548, "dielectric_dependent_pbe0_with_vibrations": 3.357}, "cations": {"Nb": {"anions_around": 5.583, "median_bond_angstrom": 1.986}, "Ta": {"anions_around": 5.722, "median_bond_angstrom": 1.998}}, "largest_force_left_ev_angstrom": 0.038, "structure_from_learned_potential": {"lattice_angstrom": [[11.161, 0.0, 0.0], [0.0, 11.161, 0.0], [0.0, 0.0, 11.161]], "sites_fractional": [["O", 0.6483, 0.5056, 0.4504], ["O", 0.7493, 0.4473, 0.1774], ["O", 0.6636, 0.9798, 0.793], ["Nb", 0.9471, 0.8438, 0.1479], ["Nb", 0.3309, 0.0382, 0.6146], ["N", 0.5244, 0.0821, 0.5417], ["O", 0.7914, 0.9064, 0.5648], ["O", 0.486, 0.5317, 0.6077], ["Nb", 0.7886, 0.5301, 0.5469], ["Ta", 0.9049, 0.0295, 0.6171], ["Ta", 0.2594, 0.3517, 0.5841], ["Nb", 0.2233, 0.1042, 0.9153], ["N", 0.8722, 0.3572, 0.8302], ["O", 0.3964, 0.8181, 0.8791], ["Ta", 0.1307, 0.8672, 0.41], ["O", 0.8112, 0.1996, 0.0629], ["Ta", 0.2772, 0.9573, 0.1811], ["N", 0.4677, 0.9705, 0.2793], ["O", 0.1222, 0.7042, 0.483], ["N", 0.9814, 0.4566, 0.317], ["N", 0.9538, 0.9884, 0.7718], ["Ta", 0.915, 0.5149, 0.1706], ["Ta", 0.8781, 0.5244, 0.8221], ["O", 0.0288, 0.9355, 0.5233], ["N", 0.7334, 0.0176, 0.3504], ["Nb", 0.273, 0.1796, 0.3459], ["O", 0.9422, 0.8431, 0.3347], ["O", 0.1193, 0.7658, 0.7346], ["O", 0.5387, 0.7604, 0.6629], ["N", 0.159, 0.3032, 0.3605], ["N", 0.7239, 0.538, 0.714], ["Nb", 0.9278, 0.2718, 0.9652], ["Ta", 0.4328, 0.3452, 0.876], ["Ta", 0.4389, 0.6925, 0.9879], ["O", 0.0209, 0.8222, 0.9945], ["O", 0.9804, 0.1617, 0.5417], ["Ta", 0.6065, 0.3595, 0.1759], ["O", 0.8711, 0.7299, 0.8053], ["N", 0.8457, 0.3803, 0.5149], ["Ta", 0.7891, 0.8388, 0.4113], ["Ta", 0.5406, 0.861, 0.7926], ["Nb", 0.4848, 0.7978, 0.2682], ["Ta", 0.5624, 0.0889, 0.3652], ["O", 0.2676, 0.9114, 0.5328], ["O", 0.2091, 0.385, 0.1294], ["O", 0.2923, 0.1311, 0.1816], ["O", 0.782, 0.856, 0.046], ["O", 0.4657, 0.6839, 0.401], ["O", 0.3535, 0.3279, 0.7171], ["N", 0.0831, 0.5927, 0.1465], ["N", 0.2757, 0.177, 0.5353], ["N", 0.2284, 0.9765, 0.0165], ["N", 0.4748, 0.527, 0.8731], ["Ta", 0.1552, 0.496, 0.9921], ["Nb", 0.1569, 0.4521, 0.2686], ["O", 0.2331, 0.5315, 0.6498], ["O", 0.5579, 0.2502, 0.7832], ["Ta", 0.107, 0.6313, 0.6338], ["O", 0.2971, 0.8104, 0.3199], ["N", 0.5661, 0.6947, 0.1236], ["N", 0.2803, 0.6196, 0.0203], ["O", 0.821, 0.6793, 0.4657], ["O", 0.4519, 0.0108, 0.7461], ["O", 0.8564, 0.6856, 0.1704], ["O", 0.9141, 0.0038, 0.1601], ["O", 0.7642, 0.1354, 0.6437], ["O", 0.2719, 0.5788, 0.2958], ["O", 0.0518, 0.5529, 0.8628], ["O", 0.3455, 0.4235, 0.4606], ["O", 0.0754, 0.1873, 0.9384], ["O", 0.3627, 0.1955, 0.9348], ["O", 0.2681, 0.4061, 0.9088], ["O", 0.0909, 0.3693, 0.5773], ["O", 0.1889, 0.0216, 0.342], ["Nb", 0.8051, 0.1256, 0.2338], ["Ta", 0.6067, 0.114, 0.6951], ["O", 0.9142, 0.2142, 0.3139], ["O", 0.4363, 0.2158, 0.3525], ["N", 0.1226, 0.8448, 0.2085], ["Ta", 0.9827, 0.3077, 0.4522], ["N", 0.6448, 0.2094, 0.2479], ["Ta", 0.2281, 0.6965, 0.1782], ["Nb", 0.7128, 0.7095, 0.0328], ["O", 0.5327, 0.3441, 0.0266], ["Nb", 0.5631, 0.5939, 0.7414], ["N", 0.6086, 0.727, 0.8892], ["O", 0.9514, 0.564, 0.6493], ["N", 0.9841, 0.4042, 0.0525], ["N", 0.3718, 0.8048, 0.1204], ["Nb", 0.4832, 0.5248, 0.4303], ["O", 0.8029, 0.569, 0.9713], ["O", 0.6526, 0.7974, 0.3231], ["O", 0.5028, 0.448, 0.2718], ["Ta", 0.992, 0.8339, 0.8291], ["O", 0.2254, 0.0531, 0.7514]]}, "structure_after_r2scan": {"lattice_angstrom": [[10.888, 0.352, -0.172], [0.352, 11.634, -0.068], [-0.172, -0.068, 10.759]], "sites_fractional": [["O", 0.6554, 0.5106, 0.4409], ["O", 0.7707, 0.4593, 0.2069], ["O", 0.615, 0.9638, 0.7947], ["Nb", 0.9459, 0.8525, 0.1225], ["Nb", 0.2502, 0.0595, 0.6387], ["N", 0.5677, 0.0974, 0.5278], ["O", 0.7657, 0.9153, 0.5815], ["O", 0.4693, 0.5304, 0.5831], ["Nb", 0.8027, 0.5006, 0.5262], ["Ta", 0.8961, 0.0121, 0.6445], ["Ta", 0.2535, 0.3561, 0.5719], ["Nb", 0.238, 0.1306, 0.9683], ["N", 0.8942, 0.3565, 0.8454], ["O", 0.3662, 0.7989, 0.8568], ["Ta", 0.112, 0.8901, 0.3944], ["O", 0.8019, 0.2446, 0.0943], ["Ta", 0.2893, 0.9584, 0.179], ["N", 0.4729, 0.9702, 0.2621], ["O", 0.1254, 0.7338, 0.4311], ["N", 0.9784, 0.5249, 0.3766], ["N", 0.9705, 0.9319, 0.7751], ["Ta", 0.9197, 0.541, 0.2031], ["Ta", 0.8788, 0.5155, 0.8205], ["O", 0.966, 0.9398, 0.4875], ["N", 0.7435, 0.0121, 0.3385], ["Nb", 0.2583, 0.1923, 0.3357], ["O", 0.9409, 0.8394, 0.3029], ["O", 0.0934, 0.7143, 0.683], ["O", 0.5126, 0.7487, 0.6314], ["N", 0.1333, 0.314, 0.3873], ["N", 0.7235, 0.5252, 0.6962], ["Nb", 0.9355, 0.295, 0.002], ["Ta", 0.4375, 0.3502, 0.8784], ["Ta", 0.4387, 0.6892, 0.9776], ["O", 0.0496, 0.7936, 0.991], ["O", 0.0101, 0.1275, 0.5987], ["Ta", 0.6452, 0.3542, 0.1707], ["O", 0.8575, 0.7107, 0.8189], ["N", 0.8431, 0.345, 0.5193], ["Ta", 0.8054, 0.8502, 0.4235], ["Ta", 0.4948, 0.8518, 0.7592], ["Nb", 0.5019, 0.8008, 0.2576], ["Ta", 0.5694, 0.091, 0.3533], ["O", 0.1951, 0.9305, 0.5534], ["O", 0.2326, 0.3991, 0.1789], ["O", 0.2582, 0.1372, 0.1617], ["O", 0.7926, 0.8584, 0.0171], ["O", 0.4999, 0.6769, 0.3735], ["O", 0.351, 0.3636, 0.7121], ["N", 0.1017, 0.5979, 0.1884], ["N", 0.2786, 0.1822, 0.5318], ["N", 0.2693, 0.9785, 0.0013], ["N", 0.4761, 0.5285, 0.8611], ["Ta", 0.1631, 0.5001, 0.0246], ["Nb", 0.1737, 0.4736, 0.3192], ["O", 0.1768, 0.5175, 0.5243], ["O", 0.5442, 0.2421, 0.7766], ["Ta", 0.0424, 0.6296, 0.5376], ["O", 0.3186, 0.8211, 0.3227], ["N", 0.5846, 0.7058, 0.1038], ["N", 0.2893, 0.6147, 0.0408], ["O", 0.871, 0.7012, 0.4947], ["O", 0.408, 0.9989, 0.6937], ["O", 0.8672, 0.6908, 0.1406], ["O", 0.9139, 0.0137, 0.1341], ["O", 0.7736, 0.1227, 0.7062], ["O", 0.3052, 0.5897, 0.3179], ["O", 0.0464, 0.5599, 0.8963], ["O", 0.3429, 0.4031, 0.4235], ["O", 0.0675, 0.1869, 0.9936], ["O", 0.3845, 0.2055, 0.9448], ["O", 0.2712, 0.4026, 0.9335], ["O", 0.0951, 0.3354, 0.6301], ["O", 0.2003, 0.0333, 0.3416], ["Nb", 0.8209, 0.1211, 0.2443], ["Ta", 0.6029, 0.1043, 0.7002], ["O", 0.9425, 0.1743, 0.3492], ["O", 0.4237, 0.2039, 0.3292], ["N", 0.1326, 0.8631, 0.2008], ["Ta", 0.9953, 0.2637, 0.5016], ["N", 0.6567, 0.213, 0.2653], ["Ta", 0.2393, 0.7067, 0.197], ["Nb", 0.72, 0.7156, 0.9956], ["O", 0.5617, 0.3517, 0.0166], ["Nb", 0.5598, 0.5907, 0.7243], ["N", 0.5932, 0.7267, 0.8586], ["O", 0.9515, 0.5364, 0.65], ["N", 0.9972, 0.4213, 0.094], ["N", 0.3739, 0.7999, 0.1129], ["Nb", 0.4716, 0.526, 0.4057], ["O", 0.7792, 0.5578, 0.9616], ["O", 0.6753, 0.8003, 0.3289], ["O", 0.5233, 0.4365, 0.2594], ["Ta", 0.0044, 0.7774, 0.8204], ["O", 0.1953, 0.1168, 0.7881]]}, "run_times": ["r²SCAN and HSE06 on the channel's crystal in our DFT code (4 atoms): 11 s on 16 vCPUs (Intel Xeon).", "melt, quench and vibrations of the glass with PET-MAD, 6 runs (95 atoms): 1,783 to 2,959 s each on 4 vCPUs (AMD EPYC).", "r²SCAN relaxation of the glass in our DFT code, 6 runs (95 atoms): 259 to 1,347 s each on 16 vCPUs (Intel Xeon).", "levels of the glass in our DFT code, once with HSE06 and twice with dielectric-dependent PBE0, 6 runs (95 atoms): 275 to 413 s each on 16 vCPUs (Intel Xeon).", "melt and quench of the insulator on the channel with PET-MAD, 10 runs (287 atoms): 957 to 2,280 s each on 16 vCPUs (AMD EPYC, Intel Xeon).", "r²SCAN relaxation of the stack in our DFT code, 10 runs (377 atoms): 342 to 1,362 s each on 16 vCPUs (Intel Xeon)."]}